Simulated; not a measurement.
{"formula": "NH4Br", "space_group": "P4/nmm", "property": "Bader charges", "method": {"name": "r²SCAN+rVV10, with Bader's analysis of the density", "program": "our DFT code", "known_error": "In our tests on over 100 crystals, our DFT code's and VASP's mean charges of an element differed by 0.01 e in the median, and by about 0.3 e at most, in perchlorates, where our DFT code's match a calculation with all the electrons."}, "notes": ["A Bader charge is not an oxidation state: in a salt it's usually smaller, and in an alloy it also counts how the atoms share the space.", "Our own script averages the atoms' charges, and gives any maximum of the density on a bond between two like atoms of a non-metal or metalloid to those atoms.", "The remaining notes are on the crystal's structure and ground state.", "In a crystal of molecules, the gap in r²SCAN+rVV10 was typically 35 to 45% narrower than by G₀W₀ in our tests."], "values": {"mean_charges_e": {"N": -1.17, "H": 0.48, "Br": -0.75}, "mean_basin_volumes_Å3": {"N": 15.2, "H": 2.9, "Br": 37.4}}, "structure": {"origin_choice": 2, "cell": {"a": 5.664, "c": 4.016}, "sites": [["N", "2a", 0.75, 0.25, 0], ["H", "8i", 0.25, 0.601, 0.1482], ["Br", "2c", 0.25, 0.25, 0.4785]], "relaxed_in": "r²SCAN+rVV10", "starting_structure": "a calculated one from the Materials Project"}, "ground_state": {"method": "r²SCAN+rVV10", "program": "our DFT code", "energy_above_hull_meV_per_atom": 0, "magnetic_order": "none"}, "run_times": {"this_property": ["Our DFT code, r²SCAN+rVV10 single point with Bader charges (12 atoms, 300 k-points): 16 s on 4 vCPUs (Intel Xeon)."]}}